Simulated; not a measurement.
{"formula": "Ba(AsF6)F", "space_group": "P-1", "property": "point defect", "of": {"defect": "interstitial H"}, "method": {"name": "DD-RSH-CAM supercell at one k-point, with the atoms held where r²SCAN left them after a search in PBEsol, and corrected for its size", "program": "VASP 6.6.1, with our DFT code for the band gap and the permittivities, and pydefect 0.10.1 for the correction"}, "notes": ["Charges from +1 to −1 were calculated, in a supercell of 90 atoms whose images lie 10.9 Å apart. There, at one mean-value k-point, away from Γ, VASP relaxed eleven defect structures with PBEsol, and then, with r²SCAN, the best at each charge that the defect held. A relaxation stops, often at its first step in the second functional, once it is predicted to gain under 4 meV more in the first or 8 meV in the second, and that gain is counted. One that runs out of steps may have up to 50 meV left. The size correction (after Kumagai and Oba) uses a static permittivity of 6.8 to 8.1 by axis.", "Only its likeliest places were calculated, so a lower one may have been missed. Only the nearest neighbours are listed, so longer bonds may be left out.", "In our tests on seven alkali halides, DD-RSH-CAM's gap was within 0.45 eV of the measured one in five, and 0.8 and 1.3 eV too wide in the two fluorides. So this gap may be too wide, and levels may lie nearer one edge or both than is given.", "The remaining notes are on the crystal's structure and ground state.", "The gap of a halide in r²SCAN is typically 25 to 35% too narrow, by our tests."], "caution": "Some of these results are doubtful; see the notes after them.", "values": {"host_band_gap_eV": 10.49, "stable_charges": [1, -1], "transition_levels": [{"charges": "+1/-1", "above_valence_band_eV": 7.47, "below_conduction_band_eV": 3.01}]}, "structure": {"cell": {"a": 4.75, "b": 7.469, "c": 7.633, "alpha": 106.83, "beta": 102.17, "gamma": 90.23}, "sites": [["Ba", "2i", 0.1691, 0.3368, 0.2783], ["As", "2i", 0.3543, 0.1872, 0.7902], ["F", "2i", 0.0882, 0.0642, 0.846], ["F", "2i", 0.1305, 0.1816, 0.5783], ["F", "2i", 0.212, 0.3956, 0.9007], ["F", "2i", 0.2851, 0.5809, 0.5994], ["F", "2i", 0.3776, 0.6884, 0.2565], ["F", "2i", 0.4258, 0.7995, 0.9905], ["F", "2i", 0.4899, 0.977, 0.6895]], "relaxed_in": "r²SCAN", "starting_structure": "a guess, made by putting other elements into another crystal's structure, and relaxing or resizing it with learned potentials"}, "ground_state": {"method": "r²SCAN", "program": "our DFT code", "energy_above_hull_meV_per_atom": 0, "magnetic_order": "none"}, "notes_on_the_results": {"notes": ["VASP then ran DD-RSH-CAM on three of the defect's structures and on the perfect cell, with the atoms held. Those are the states that were stable in r²SCAN or might become so, and the hybrid hasn't tested any other charge. The valence-band top is the perfect cell's highest level, moved by r²SCAN's step from its k-point to the true top, and the gap of 10.5 eV is DD-RSH-CAM's by our DFT code. DD-RSH-CAM's share of exact exchange falls from 100% at short range to 46% at long range, which is the inverse of the crystal's electronic permittivity, and is half way between at 0.3 Å.", "As the Fermi level rises through the gap, the defect's charge goes from +1 to −1. (+1/−1) lies 7.47 eV above the valence-band top and 3.01 eV below the conduction-band bottom. It takes more than one electron at once (negative U), and there the charge 0 lies 0.91 eV higher.", "Counting from the valence-band top, the study from r²SCAN's energies, in HSE06's gap of 6.4 eV, has (+1/−1) at 4.36 eV. That puts (+1/−1) 2.03 eV below HSE06's conduction-band bottom.", "At a charge of +1, it has 2 F at 1.14 Å. At a charge of −1, it has 2 F at 1.10 to 1.16 Å, and one F atom has moved 0.7 Å towards it.", "At a charge of −1, DD-RSH-CAM leaves a force of 2.9 eV/Å, net of any in the perfect cell, on an atom, so that state might gain up to some tenths of an eV by relaxing."], "on_the_method": {"known_error": "This sort of defect wasn't checked systematically, but donors' levels deeper than 0.1 eV were 0.4 eV from measured ones on average, and anion vacancies' 0.2 eV."}}, "run_times": {"this_property": ["Our DFT code, r²SCAN DFPT permittivity and Born charges with their ground state (18 atoms, 45 k-points, further k-points of its own for the field's response): 26 s on 16 vCPUs (AMD EPYC).", "Our DFT code, RPA@r²SCAN dielectric matrix at one q-point with its ground state (18 atoms, 2 k-points, 1,054 empty bands, 150 eV screening cutoff): 18 s on 16 vCPUs (Intel Xeon).", "Our DFT code, DD-RSH-CAM single point (18 atoms, 24 k-points): 44 s on 16 vCPUs (AMD EPYC).", "Our DFT code, DD-RSH-CAM's screened stand-in single point with band energies (18 atoms, 24 k-points, bands at 3 k-points): 2.1 min on 16 vCPUs (Intel Xeon).", "Our DFT code, r²SCAN single point (18 atoms, 45 k-points): 18 s on 4 vCPUs (AMD EPYC).", "Our DFT code, HSE06 single point with band energies (18 atoms, 24 k-points, bands at 3 k-points): 83 s on 16 vCPUs (AMD EPYC).", "Our DFT code, r²SCAN single point with band energies (18 atoms, 72 k-points, bands at 4 k-points): 8 s on 16 vCPUs (AMD EPYC).", "Our DFT code, r²SCAN DFPT Γ-point phonons, permittivity and Born charges with their ground state (18 atoms, 45 k-points, further k-points of its own for the field's response): 59 s on 16 vCPUs (AMD EPYC).", "pydefect, finite-size charge corrections, 13 runs: 2 to 3 s each on 4 vCPUs, summing to 34 s.", "Its runs, timed or not, include those on the perfect crystal, and the semilocal search for the defect's structures."]}}